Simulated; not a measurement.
{"formula": "CsK2Cu3As2", "space_group": "R-3m", "property": "effective masses", "method": {"name": "r²SCAN+rVV10 without spin–orbit coupling or phonons, as the bare bands' conductivity masses, averaged over each edge's carriers at 300 K", "program": "The DFT code and BoltzTraP2 26.3.1", "known_error": "In our tests against HSE06 with spin–orbit coupling, r²SCAN's mean masses were 8% off for the electrons of 12 semiconductors and 13% off for the holes of nine, which were mostly too light."}, "notes": ["A carrier's mass is the harmonic mean over directions.", "The distance to the next band is the least at one k-point, among the states within 0.1 eV of the edge.", "Spin–orbit coupling splits a degenerate valence top, and can make the holes' density-of-states mass lighter.", "Coordinates of k are in the reciprocal axes of the conventional cell.", "The remaining notes are on the crystal's structure and ground state.", "The gap in r²SCAN+rVV10 is typically 20 to 30% too narrow, by our tests."], "caution": "Some of these results are doubtful; see the notes after them.", "values": {"electron_mass_mₑ": 0.36, "electron_masses_by_direction_mₑ": {"in the ab plane": 0.32, "along c": 0.47}, "electron_density_of_states_mass_mₑ": 0.35, "effective_density_of_conduction_states_at_300_K_per_cm3": 5.2e+18, "conduction_bottom_at": "zone-boundary point k = (0, 0, 1.5)", "distance_to_the_next_conduction_band_eV": 0.62, "hole_mass_mₑ": 0.95, "hole_masses_by_direction_mₑ": {"in the ab plane": 0.78, "along c": 1.7}, "hole_density_of_states_mass_mₑ": 1.8, "effective_density_of_valence_states_at_300_K_per_cm3": 6.3e+19, "valence_top_at": "zone-boundary point k = (0, 0, 1.5)", "distance_to_the_next_valence_band_eV": 0.0}, "structure": {"cell": {"a": 5.798, "c": 20.827}, "sites": [["Cs", "3a", 0, 0, 0], ["K", "6c", 0, 0, 0.4115], ["Cu", "9d", 0.5, 0, 0.5], ["As", "6c", 0, 0, 0.2446]], "relaxed_in": "r²SCAN+rVV10", "starting_structure": "a calculated one from the Open Quantum Materials Database"}, "ground_state": {"method": "r²SCAN+rVV10", "program": "dft", "energy_above_hull_meV_per_atom": 0, "magnetic_order": "none"}, "notes_on_the_results": {"notes": ["Two bands meet at the valence top, to within 5 meV.", "HSE06 puts the valence top at zone-boundary point k = (0, 0.5, 1), so the holes' masses may differ from these."]}, "run_times": {"this_property": ["r²SCAN+rVV10 single point with band energies, 2 runs (8 atoms, 4×4×4 k-mesh): 10 s (bands at 32 k-points) and 23 s (bands at 84 k-points) on 4 vCPUs (Intel Xeon).", "r²SCAN+rVV10 single point with band energies, 4 runs (8 atoms, 4×4×4 k-mesh): from 4 s (bands at 171 k-points) to 21 s (bands at 320 k-points) on 16 vCPUs, summing to 56 s.", "BoltzTraP2, band interpolation and Boltzmann transport (8 atoms, 3 bands, 519 irreducible k-points): 15 s on 4 vCPUs (AMD EPYC).", "Together these used 18 vCPU-minutes."]}}